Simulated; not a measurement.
{"formula": "YNi2Zn9", "space_group": "I4_1/amd", "property": "optical response and colour of a metal", "method": {"name": "r²SCAN", "program": "dft", "known_error": "In our tests on 21 metals, its reflectance near 633 nm missed the measured one by 4 percentage points in the median, but by 19 to 28 in copper, TiN and AuAl₂, and in an earlier test by 38 in VN."}, "notes": ["The spectrum is that of independent particles, without local fields or spin–orbit coupling. The free electrons' damping isn't calculated, but taken as 0.1 eV. The transitions between bands are smeared by 0.1 eV, and their lifetimes, which would smooth peaks and dips, are left out.", "A reflectance is a flat surface's at normal incidence, and the colour is that of its mirror reflection in daylight. They and ε are means over polarisations. The film is free-standing and has that mean ε, and the sunlight is AM1.5G. The sphere is far smaller than the wavelength, and a value for a range is a mean over photon energy. The dip is the lowest clear local minimum from 390 to 750 nm, and its place is only rough.", "The lowest plasmon is taken as the first energy at which ε₁ rises through zero with an ε₂ under 2, or under 5 if that zero is sharp. The strongest peak of energy loss can lie far higher. Over 8 eV ε₁ often grazes zero, so the plasmon can be many eV wide, and another zero could have counted. Its energy hasn't been tested against measurement."], "structure": {"origin_choice": 2, "cell": {"a": 10.221, "c": 6.641}, "sites": [["Y", "4a", 0, 0.75, 0.125], ["Ni", "8d", 0, 0, 0.5], ["Zn", "4b", 0, 0.25, 0.375], ["Zn", "32i", 0.1217, 0.0462, 0.1856]], "relaxed_in": "r²SCAN", "starting_structure": "a calculated one from the Alexandria database"}, "values": {"unscreened_plasma_energy_of_free_electrons_eV": 3.19, "least_unscreened_plasma_energy_over_polarisations_eV": 2.99, "polarisation_of_plasmon_and_onset": "none, as they are those of the mean ε", "lowest_plasmon_eV": 12.96, "interband_onset_eV": null, "reflectance_percent": {"450 nm": 60, "550 nm": 56, "633 nm": 59, "650 nm": 60}, "permittivity_at_633_nm": {"ε1": -5.6, "ε2": 22}, "dip_in_reflectance": {"wavelength_nm": 520, "reflectance_percent": 55}, "interband_ε2": {"0.5 eV": 124, "0.75 eV": 54, "1 eV": 34, "1.25 eV": 29, "1.5 eV": 25, "2 eV": 21, "3 eV": 16, "5 eV": 6.8}, "plasmonic_quality_−ε1/ε2_at_633_nm": 0.26, "colour_CIELAB": {"L*": 80, "a*": 3, "b*": -2, "C*": 4}, "sunlight_absorbed_by_an_opaque_piece_percent": 35, "daylight_through_a_10_nm_film_percent": 22, "width_of_hyperbolic_range_eV": 0.0, "absorption_of_a_small_sphere_in_water_um2_per_um3": {"400 to 700 nm": 14, "700 to 1350 nm": 4.8}, "mean_interband_ε2_from_800_to_2500_nm": 45}, "ground_state": {"method": "r²SCAN", "program": "dft", "energy_above_hull_meV_per_atom": 25, "magnetic_order": "none"}, "notes_on_the_results": {"notes": ["The free electrons' plasma energy is 3.19 eV (3.3 across c and 3.0 along c). With the transitions between bands, the lowest plasmon lies at 12.96 eV, where the mean ε₁ rises through zero and ε₂, with the free electrons' part, is 0.91.", "The mean ε₂ of the transitions between bands is already over 1 at 0.3 eV, the lowest energy that is looked at, so no onset is given. A clear window, in which it stays under 1 just above the plasmon, is looked for only where the plasmon lies under 5 eV.", "At 633 nm, by axis, ε is −3.8 + 17i across c and −9.3 + 31i along c. Depending on the polarisation, it reflects 56% across c and 66% along c, a contrast of 10 points.", "The absorption of a small sphere of it in water has no strong, clear peak between 0.5 and 5 eV, but rises to 76 μm² per μm³ by 5 eV. The sphere's plasmon needs ε₁ near −3.5 and a small ε₂.", "From 1.13 eV to 1.37 eV, ε₁ is negative for one polarisation and positive for another, and that is the widest of several such stretches. But to count as hyperbolic it has to be larger in size than ε₂ in both, and no such range is 0.05 eV wide. Within that stretch it comes nearest at 1.24 eV, where ε is −18 + 27i across c and 3.0 + 35i along c."]}, "run_times": {"this_property": ["r²SCAN single point with independent-particle optics (24 atoms, 180 k-points, 90-point k-mesh for the optics, 294 bands, k·p interpolation between the k-points): 4.8 min on 4 vCPUs (Intel Xeon)."]}}